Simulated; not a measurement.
{"formula": "LaGeBO5", "space_group": "P3_1", "property": "band gap under pressure", "method": {"name": "r²SCAN, from cells of slightly less and more volume with the shape and atoms relaxed, at 0 K", "program": "dft", "known_error": "In our tests of r²SCAN on nine mostly stiff crystals without moments, the gap's dE/d ln V was on average 1.0 eV from the measured one and its dE/dP 7 meV per GPa, though a soft crystal's error per GPa can be many times that."}, "notes": ["The remaining notes are on the crystal's structure and ground state.", "The gap in r²SCAN is typically 20 to 30% too narrow, by our tests."], "structure": {"cell": {"a": 7.016, "c": 6.867}, "sites": [["La", "3a", 0.0017, 0.4119, 0], ["Ge", "3a", 0.4207, 0.0059, 0.167], ["B", "3a", 0.0143, 0.8991, 0.9736], ["O", "3a", 0.0137, 0.057, 0.1101], ["O", "3a", 0.1395, 0.6126, 0.6729], ["O", "3a", 0.1549, 0.3479, 0.3452], ["O", "3a", 0.3268, 0.142, 0.3256], ["O", "3a", 0.5478, 0.3897, 0.6564]], "relaxed_in": "r²SCAN", "starting_structure": "a measured one from the Crystallography Open Database"}, "values": {"gap_slope_with_pressure_meV_per_GPa": 26.3, "gap_slope_with_log_volume_eV": -3.73, "least_direct_gap_slope_with_log_volume_eV": -3.41, "hydrostatic_bulk_modulus_GPa": 142}, "ground_state": {"method": "r²SCAN", "program": "dft", "energy_above_hull_meV_per_atom": 0, "band_gap_eV": 4.86, "magnetic_order": "none"}, "notes_on_the_results": {"notes": ["With 2% less and more volume (steps of 0.02 in ln V), and the shape and atoms relaxed, the pressure changes by +2.94 and −2.73 GPa, which is a bulk modulus of 142 GPa. Each 1% of volume changes a by 0.38% and c by 0.24%.", "The r²SCAN gap changes by +71 meV when squeezed and by −78 meV when stretched, so dE/d ln V is −3.73 eV and dE/dP is 26.3 meV per GPa.", "The least direct gap changes by +64 meV when squeezed and by −72 meV when stretched, so its dE/d ln V is −3.41 eV and its dE/dP is 24.1 meV per GPa."]}, "run_times": {"this_property": ["r²SCAN relaxation in a fixed cell, 5 runs (24 atoms, 150 k-points): from 31 s (4 steps) to 3.3 min (10 steps) on 16 vCPUs, summing to 7.5 min.", "r²SCAN single point with band energies, 3 runs (24 atoms, 4×4×4 k-mesh): from 9 s (bands at 28 k-points) to 17 s (bands at 39 k-points) on 16 vCPUs, summing to 41 s.", "Together these used 2.2 vCPU-hours."]}}